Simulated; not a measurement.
{"formula": "TiPdAs", "space_group": "P-62m", "property": "plasma frequency and Fermi velocity", "method": {"name": "r²SCAN", "program": "The DFT code and BoltzTraP2 26.3.1", "known_error": "In our tests on 28 metals, its plasma frequencies missed the measured ones by 13% in the median and were mostly too high, most of all in the magnets Fe and FeSn, at 1.7 and 2.6 times the measured."}, "notes": ["BoltzTraP2 interpolated the bands from 168 irreducible k-points. The sums over the Fermi surface are at 300 K, without spin–orbit coupling. The plasma frequency is Drude's, unscreened. All electrons are taken to have one mean free path λ, which isn't calculated. Correlations that make electrons heavier are left out.", "These are the figures of the magnetic order that is given, and can change much with that order.", "The remaining notes are on the crystal's structure and ground state.", "r²SCAN can give a metal moments that are too large, or that the real one lacks, and can choose the wrong order."], "caution": "Some of these results are doubtful; see the notes after them.", "structure": {"cell": {"a": 6.536, "c": 3.847}, "sites": [["Ti", "3f", 0.4109, 0, 0], ["Pd", "3g", 0.7404, 0, 0.5], ["As", "1a", 0, 0, 0], ["As", "2d", "1/3", "2/3", 0.5]], "relaxed_in": "r²SCAN", "starting_structure": "a calculated one from the Materials Project"}, "values": {"plasma_frequency_eV": 0.83, "rms_fermi_velocity_1e5_m_per_s": 1.87, "resistivity_times_mean_free_path_1e-16_ohm_m2": 162, "lowest_plasma_frequency_eV": 0.75, "highest_plasma_frequency_eV": 0.87, "resistivity_times_mean_free_path_along_best_axis_1e-16_ohm_m2": 143, "resistivity_times_mean_free_path_along_worst_axis_1e-16_ohm_m2": 222}, "ground_state": {"method": "r²SCAN", "program": "dft", "energy_above_hull_meV_per_atom": 36, "magnetic_order": "antiferromagnetic"}, "notes_on_the_results": {"notes": ["The plasma frequency is 0.87 eV in the ab plane and 0.75 along c, with a root mean square of 0.83. On their own k-mesh, these sums have 0.12 states per eV and atom at the Fermi level.", "The resistivity times λ is 143 × 10⁻¹⁶ Ω m² in the ab plane and 222 along c, with a harmonic mean of 162.", "In this method it has few carriers, whose number rests on a slight overlap of the bands, so these figures are only rough.", "The remaining notes are on the crystal's structure and ground state.", "The ground state's bands, in r²SCAN, touch or overlap only slightly, and that functional can close a real gap."]}, "run_times": {"this_property": ["r²SCAN single point with band energies, 5 runs (18 atoms, 448 k-points, spin-polarised): from 46 s (bands at 32 k-points) to 2.9 min (bands at 320 k-points) on 16 vCPUs (AMD EPYC), summing to 8.8 min.", "BoltzTraP2, band interpolation and Boltzmann transport, 3 runs (18 atoms, 18 bands): from 4 s (32 irreducible k-points) to 5 s (168 irreducible k-points) on 4 vCPUs (AMD EPYC), summing to 13 s.", "Together these used 2.4 vCPU-hours."]}}